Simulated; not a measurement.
{"formula": "Ca2Cu5Zn12", "space_group": "R-3m", "property": "electric field gradients and quadrupole couplings", "method": {"name": "r²SCAN", "program": "dft", "known_error": "In our tests on 74 crystals, 83 quadrupole couplings of various elements lay typically 10% from the measured ones, and within 25% four times in five, though small ones can be far off."}, "notes": ["The gradients are for atoms at rest. Vzz is the tensor's principal value of largest size. A coupling is the size of eQVzz/h, for the isotope's tabulated quadrupole moment Q (Stone, IAEA, INDC(NDS)-0833, 2021). A site's number counts its element's sites in the structure's order."], "caution": "Some of these results are doubtful; see the notes after them.", "values": {"sites": {"Ca": {"Vzz_1e21_V_per_m2": 0.11, "asymmetry": 0.0, "isotope": "43Ca", "quadrupole_coupling_size_MHz": 0.113, "highest_NQR_line_MHz": 0.024}, "Cu1": {"Vzz_1e21_V_per_m2": 1.28, "asymmetry": 0.0, "Vzz_axis": "along c (towards a neighbouring Cu)", "isotope": "63Cu", "quadrupole_coupling_size_MHz": 6.82, "highest_NQR_line_MHz": 3.41}, "Cu2": {"Vzz_1e21_V_per_m2": 0.88, "asymmetry": 0.91, "Vzz_axis": "at right angles to c", "isotope": "63Cu", "quadrupole_coupling_size_MHz": 4.67, "highest_NQR_line_MHz": 2.64}, "Zn1": {"Vzz_1e21_V_per_m2": -3.85, "asymmetry": 0.5, "isotope": "67Zn", "quadrupole_coupling_size_MHz": 11.4, "highest_NQR_line_MHz": 3.26}, "Zn2": {"Vzz_1e21_V_per_m2": -2.45, "asymmetry": 0.16, "isotope": "67Zn", "quadrupole_coupling_size_MHz": 7.23, "highest_NQR_line_MHz": 2.16}}}, "structure": {"cell": {"a": 8.807, "c": 12.748}, "sites": [["Ca", "6c", 0, 0, 0.3401], ["Cu", "6c", 0, 0, 0.0997], ["Cu", "9d", 0.5, 0, 0.5], ["Zn", "18f", 0.2894, 0, 0], ["Zn", "18h", 0.1626, 0.8374, 0.1809]], "relaxed_in": "r²SCAN", "starting_structure": "a calculated one from the Alexandria database"}, "ground_state": {"method": "r²SCAN", "program": "dft", "energy_above_hull_meV_per_atom": 3, "magnetic_order": "none"}, "notes_on_the_results": {"notes": ["At Cu1, a coarser mesh of k-points changes the gradient by 7%.", "At Cu2, a coarser mesh of k-points changes the gradient by 5%.", "By Löwdin's projections, Cu1's d orbitals hold 9.82 electrons, and dxy + dx²−y² − (dxz + dyz)/2 − dz² is −0.01, with z along the axis of Vzz; Cu2's d orbitals hold 9.80 electrons, and dxy + dx²−y² − (dxz + dyz)/2 − dz² is 0.00, with z along the axis of Vzz. These counts move charge from anions to cations, so they compare only between sites with like neighbours, and to about 0.03 electron. A positive imbalance makes Vzz more positive, but uneven p orbitals, which aren't counted, often outweigh it.", "At Ca, Zn1 and Zn2, a coarser mesh of k-points may change the gradient by up to a quarter, or by 0.04 × 10²¹ V/m² where it is small.", "Where the asymmetry is near 1, Vzz's sign and axis say little."]}, "run_times": {"this_property": ["r²SCAN single point with electric field gradients, 2 runs (19 atoms): 23 s (400 k-points) and 37 s (864 k-points) on 16 vCPUs.", "r²SCAN single point (19 atoms, 400 k-points): 15 s on 16 vCPUs (AMD EPYC).", "Together these used 20 vCPU-minutes."]}}